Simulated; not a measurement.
{"formula": "LiAgCoCl6", "space_group": "C2/c", "property": "relaxed structure and formation energy", "method": {"name": "r²SCAN+U (U = 2.3 eV on Co)", "program": "dft", "known_error": "On oxides and halides with a U in our tests, it missed measured formation enthalpies by 0.03 eV per atom and volumes by 1% on average. Its competing phases and elements may have used any of our builds. Put on one zero, their energies agreed within 0.13 meV per atom in nine of ten, but about one magnetic run in fifty ended in another state."}, "notes": ["A learned potential took the relaxation's first steps, and DFT finished it. No distortion of lower symmetry was looked for, except any that an order of spins or orbitals brings, so the crystal may be unstable against one.", "The hull is built from a list of measured and predicted phases of these elements, in the same method. Most of those were relaxed by a learned potential and then loosely by DFT, which in a few left the potential's cell as it was.", "The energies of the metals with a U, and of O₂, F₂ and Cl₂, each have a shift that is fitted to measured formation enthalpies.", "The states at the Fermi level are averaged over about 0.1 eV.", "A label such as Cl1 counts that element's sites, in the structure's order.", "The formation energy is relative to bcc Li, fcc Ag, Co's fitted energy and Cl₂'s fitted energy.", "Our list of phases has no other structure of this formula, so none was compared.", "r²SCAN+U can choose the wrong magnetic order, or give one to a crystal that really has none."], "caution": "Some of these results are doubtful; see the notes after them.", "structure": {"cell": {"a": 6.135, "b": 10.985, "c": 11.261, "beta": 93.33}, "sites": [["Li", "4e", 0, 0.3509, 0.25], ["Ag", "4a", 0, 0, 0], ["Co", "4e", 0, 0.691, 0.25], ["Cl", "8f", 0.1651, 0.4786, 0.8716], ["Cl", "8f", 0.1692, 0.1539, 0.878], ["Cl", "8f", 0.2026, 0.1924, 0.3607]], "relaxed_in": "r²SCAN+U (U = 2.3 eV on Co)", "before_relaxation": {"source": "a calculated one from the Alexandria database", "space_group": "P-31c", "cell": {"a": 6.198, "c": 11.32}, "sites": [["Li", "2c", "1/3", "2/3", 0.25], ["Ag", "2b", 0, 0, 0], ["Co", "2d", "2/3", "1/3", 0.25], ["Cl", "12i", 0.0308, 0.3756, 0.6343]]}}, "values": {"formation_energy_eV_per_atom": -0.895, "energy_above_hull_meV_per_atom": 90, "band_gap_eV": 0.0, "states_at_fermi_level_per_eV_per_atom": 0.36, "unenhanced_sommerfeld_coefficient_mJ_per_K2_per_mol_of_atoms": 0.85, "density_g_per_cm3": 3.39, "volume_Å3_per_atom": 21.04, "magnetic_order": "antiferromagnetic", "kind_of_order_is_decided_in_this_method": true, "net_moment_μB_per_formula_unit": 0.0, "dimensions_of_bonding": 3, "is_polar": false, "nearest_neighbours_Å": {"Co–Cl": 2.27, "Li–Cl": 2.44, "Ag–Cl": 2.45}, "neighbours": {"Li": "6 Cl (2 at 2.44, 2 at 2.50 and 2 at 2.56 Å) [LiCl₆ octahedron, angles 83 to 95°]", "Ag": "6 Cl (4 at 2.45 and 2 at 2.95 Å) [AgCl₆ octahedron, uneven bonds, angles 84 to 96°]", "Co": "6 Cl (2 at 2.27, 2 at 2.43 and 2 at 2.49 Å) [CoCl₆ octahedron, angles 83 to 93°]", "Cl1": "1 Ag at 2.45 Å, 1 Co at 2.49 Å and 1 Li at 2.50 Å", "Cl2": "1 Co at 2.43 Å, 1 Ag at 2.45 Å and 1 Li at 2.56 Å", "Cl3": "1 Co at 2.27 Å, 1 Li at 2.44 Å and 1 Ag at 2.95 Å"}, "shortest_distances_of_other_pairs_Å": {"Li–Co": 3.53}, "lowest_mixture_of_other_formulas": [{"formula": "AgCl2", "space_group": "C2/m", "share_of_atoms": 0.333, "formation_energy_eV_per_atom": -0.508, "structure_is_by_analogy": true}, {"formula": "CoCl2", "space_group": "R-3m", "share_of_atoms": 0.278, "formation_energy_eV_per_atom": -1.074, "structure_is_from": "the Materials Project"}, {"formula": "Li6CoCl8", "space_group": "Fm-3m", "share_of_atoms": 0.278, "formation_energy_eV_per_atom": -1.862, "structure_is_from": "the Materials Project"}, {"formula": "Cl2", "share_of_atoms": 0.111}], "energy_above_that_mixture_meV_per_atom": 90}, "notes_on_the_results": {"notes": ["The crystal's relaxation began in space group P-31c with 18 atoms in the primitive cell, and didn't keep that symmetry.", "Through its 6 Cl, Li shares edges with 3 Co, and corners with 6 Ag. Through its 6 Cl, Ag shares corners with 6 Li and 6 Co. Through its 6 Cl, Co shares edges with 3 Li, and corners with 6 Ag.", "Against the structure on which the magnetic orders were first compared, the lowest one's relaxation strains the crystal by up to 3.2% and shifts atoms by up to 0.32 Å.", "Occupations of the d shells' natural orbitals, out of 1 for each spin, with U = 2.3 eV on Co: Co, majority 1.00 × 3, 0.98, 0.90 and minority 0.99, 0.98, 0.23, 0.14, 0.07.", "The electrons with a U may settle in several states, and this is the lowest that a search found in this cell.", "The crystal comes out as a metal with its U, which suits insulators: a U favours moments, and an order of charges or orbitals that would open a gap can be missed."]}, "run_times": {"relaxation_and_ground_state": ["The learned potential PET-OMat, first guess at the structure, which DFT may not use (18 atoms): 10 s on 4 vCPUs (AMD EPYC).", "r²SCAN+U single point, 18 runs (18 atoms): from 7 s (75 k-points, light settings) to 36 s (32 k-points, spin-polarised) on 4 vCPUs (AMD EPYC), summing to 5.6 min.", "r²SCAN+U single point, 14 runs (spin-polarised): from 7 s (18 atoms, 75 k-points, light settings) to 66 s (36 atoms, 128 k-points) on 16 vCPUs, summing to 5.2 min.", "r²SCAN+U search for the lowest filling of the orbitals, 3 runs (spin-polarised, light settings): from 36 s (36 atoms, 4 k-points) to 6.5 min (18 atoms, 12 k-points) on 4 vCPUs (AMD EPYC), summing to 8.8 min.", "r²SCAN+U relaxation, 8 runs: from 10 s (18 atoms, 144 k-points, 6 steps) to 2.2 min (36 atoms, 54 k-points, spin-polarised, 12 steps) on 16 vCPUs, summing to 6.7 min.", "r²SCAN+U single point, 2 runs (spin-polarised, light settings): 8 s (18 atoms, 75 k-points) and 7.1 min (36 atoms, 54 k-points) on 16 vCPUs.", "r²SCAN+U single point with band energies (36 atoms, 128 k-points, bands at 128 k-points, spin-polarised): 3.7 min on 16 vCPUs (Intel Xeon).", "Together these used 7.1 vCPU-hours."]}}